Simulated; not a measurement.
{"formula": "C7H5BF2O3", "space_group": "P2_1/c", "property": "relaxed structure and formation energy", "method": {"name": "r²SCAN+rVV10", "program": "dft", "known_error": "On molecular and organic crystals with hydrogen in our tests, none with a Hubbard U, it put 14 formation energies 0.1 eV per atom below their measured enthalpies, and made volumes 5% too small, on average. Its competing phases and elements may have used any of our builds. Put on one zero, their energies agreed within 0.13 meV per atom in nine of ten, but about one magnetic run in fifty ended in another state."}, "notes": ["The hull is built from a list of measured and predicted phases of these elements, in the same method. Most of those were relaxed by a learned potential and then loosely by DFT, which in a few left the potential's cell as it was.", "The formation energy leaves out zero-point energy, which matters with so much hydrogen.", "The cohesive energy is relative to free atoms, and not to free molecules.", "An organic compound can lie far above the hull and still keep, since its bonds change only over high barriers.", "The groups are judged by their atoms' distances, and leave out bonds to metals.", "A label such as C1 counts that element's sites, in the structure's order.", "The formation energy is relative to graphite, H₂ molecules, α-rhombohedral B, O₂ molecules and F₂ molecules.", "Our list of phases has no other structure of this formula, so none was compared.", "In a crystal of molecules, the gap in r²SCAN+rVV10 was typically 35 to 45% narrower than by G₀W₀ in our tests."], "structure": {"cell": {"a": 7.541, "b": 9.761, "c": 9.545, "beta": 92.34}, "sites": [["C", "4e", 0.1482, 0.1432, 0.3707], ["C", "4e", 0.1513, 0.002, 0.3739], ["C", "4e", 0.2364, 0.2197, 0.4768], ["C", "4e", 0.2368, 0.1308, 0.9737], ["C", "4e", 0.2406, 0.5705, 0.9831], ["C", "4e", 0.3272, 0.1487, 0.5842], ["C", "4e", 0.3287, 0.0067, 0.5862], ["H", "4e", 0.0768, 0.1982, 0.2874], ["H", "4e", 0.0816, 0.5554, 0.7916], ["H", "4e", 0.1869, 0.6044, 0.3699], ["H", "4e", 0.2687, 0.7346, 0.6905], ["H", "4e", 0.3062, 0.0765, 0.0611], ["B", "4e", 0.2352, 0.7322, 0.9851], ["O", "4e", 0.1631, 0.066, 0.8781], ["O", "4e", 0.1944, 0.7053, 0.36], ["O", "4e", 0.266, 0.6884, 0.5998], ["F", "4e", 0.4184, 0.216, 0.6854], ["F", "4e", 0.4242, 0.5539, 0.1903]], "relaxed_in": "r²SCAN+rVV10", "before_relaxation": {"source": "a measured one from the Crystallography Open Database", "space_group": "P2_1/c", "cell": {"a": 7.915, "b": 9.853, "c": 9.814, "beta": 94.2}, "sites": [["C", "4e", 0.1495, 0.1405, 0.3737], ["C", "4e", 0.1524, 0.0002, 0.3771], ["C", "4e", 0.2372, 0.2156, 0.4763], ["C", "4e", 0.2375, 0.1344, 0.9722], ["C", "4e", 0.2404, 0.5715, 0.9829], ["C", "4e", 0.3261, 0.1458, 0.5806], ["C", "4e", 0.3265, 0.0055, 0.5835], ["H", "4e", 0.0839, 0.186, 0.3029], ["H", "4e", 0.0921, 0.5489, 0.8109], ["H", "4e", 0.189, 0.6237, 0.3702], ["H", "4e", 0.285, 0.7272, 0.6661], ["H", "4e", 0.3003, 0.0855, 0.0579], ["B", "4e", 0.2363, 0.7323, 0.9843], ["O", "4e", 0.1644, 0.0708, 0.8806], ["O", "4e", 0.189, 0.7073, 0.3649], ["O", "4e", 0.2744, 0.6892, 0.5936], ["F", "4e", 0.4157, 0.2132, 0.6805], ["F", "4e", 0.4187, 0.5549, 0.1878]]}}, "values": {"formation_energy_eV_per_atom": -0.708, "energy_above_hull_meV_per_atom": 339, "cohesive_energy_eV_per_atom": 5.28, "band_gap_eV": 2.58, "gap_is_direct": false, "least_direct_gap_eV": 2.71, "density_g_per_cm3": 1.76, "volume_Å3_per_atom": 9.75, "magnetic_order": "none", "covalent_groups_of_non_metals_per_formula_unit": {"C7H5BF2O3": 1}, "dimensions_of_bonding": 0, "is_polar": false, "nearest_neighbours_Å": {"H–O": 0.98, "C–H": 1.08, "C–O": 1.22, "C–F": 1.34, "B–O": 1.35, "C–C": 1.38}, "neighbours": {"C1 and C2": "1 H at 1.08 Å and 2 C at 1.38 to 1.41 Å (C–C–C 121 to 122°)", "C3": "3 C (1 at 1.39, 1 at 1.40 and 1 at 1.46 Å)", "C4": "1 H at 1.10 Å, 1 O at 1.22 Å and 1 C at 1.46 Å (O–C–C 122°)", "C5": "2 C at 1.39 and 1.41 Å (117° apart) and 1 B at 1.58 Å", "C6 and C7": "1 F at 1.34 Å and 2 C at 1.39 Å", "H1, H2 and H5": "1 C at 1.08 to 1.10 Å", "H3": "1 O at 0.99 Å, facing 1 O at 1.68 Å (O–H···O 176°)", "H4": "1 O at 0.98 Å, facing 1 O at 1.83 Å (O–H···O 159°)", "B": "2 O at 1.35 and 1.36 Å (118° apart) and 1 C at 1.58 Å", "O1": "1 C at 1.22 Å", "O2 and O3": "1 H at 0.98 to 0.99 Å and 1 B at 1.35 to 1.36 Å", "F1 and F2": "1 C at 1.34 Å"}, "lowest_mixture_of_other_formulas": [{"formula": "C", "share_of_atoms": 0.389}, {"formula": "H2BOF3·H2O", "space_group": "P2_1/c", "share_of_atoms": 0.37, "formation_energy_eV_per_atom": -1.934, "structure_is_from": "the Materials Project"}, {"formula": "H3BO3", "space_group": "P3_2", "share_of_atoms": 0.13, "formation_energy_eV_per_atom": -1.633, "structure_is_from": "the Materials Project"}, {"formula": "H2O", "space_group": "R-3", "share_of_atoms": 0.111, "formation_energy_eV_per_atom": -1.067, "structure_is_from": "the Materials Project"}], "energy_above_that_mixture_meV_per_atom": 339}, "measured": ["Measured at an unlisted temperature: a = 7.915 Å, b = 9.853 Å, c = 9.814 Å and β = 94.20° (Klis et al., Acta Crystallographica C, 2007; COD 2015847). The relaxed volume is 8.0% smaller. In the measured cell, the relaxed fractional coordinates put every atom but H within 0.10 Å of its measured place, and every H within 0.29 Å. A measured place of H is often rough, above all where it was found with X-rays, which hardly see H and put it too near the atom that it is bonded to."], "notes_on_the_results": {"notes": ["DFT reaches this structure both by itself and after a learned potential has taken the relaxation's first steps. No distortion of lower symmetry was looked for, except any that an order of spins or orbitals brings, so the crystal may be unstable against one.", "Its volume ends 8% smaller than in the measured structure from which it began. The calculation leaves out thermal and zero-point expansion.", "The strongest bonds, judged by their lengths, form separate C₇H₅BO₃F₂ groups, and the shortest contact between those is H–O at 1.68 Å. Between atoms other than H it is O–O at 2.66 Å.", "No moments survive from a start with parallel spins.", "The band gap is indirect, from the zone-boundary point k = (0.5, 0, 0) to the zone-boundary point k = (0, 0, 0.5). The least direct gap lies at a point near k = (0.37, 0.06, −0.05). Here k is in the reciprocal axes of the conventional cell."]}, "run_times": {"relaxation_and_ground_state": ["The learned potential PET-MAD, first guess at the structure, which DFT may not use (72 atoms): 29 s on 4 vCPUs (AMD EPYC).", "r²SCAN+rVV10 single point, 2 runs (72 atoms, 16 k-points, spin-polarised): 30 to 32 s each on 16 vCPUs (Intel Xeon).", "r²SCAN+rVV10 relaxation, 4 runs (72 atoms): from 14 s (60 k-points, 2 steps) to 42 s (16 k-points, 12 steps) on 16 vCPUs, summing to 1.9 min.", "r²SCAN+rVV10 single point with band energies, 3 runs (72 atoms, 16 k-points): from 20 s (bands at 10 k-points) to 42 s (bands at 60 k-points) on 16 vCPUs (Intel Xeon), summing to 93 s.", "Together these used 73 vCPU-minutes."]}}